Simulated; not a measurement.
{"formula": "Si2(CN2)N2", "space_group": "Aea2", "property": "point defect", "of": {"defect": "interstitial W"}, "method": {"name": "DD-RSH-CAM supercell at one k-point, with the atoms relaxed from where r²SCAN left them after a search in PBEsol, and corrected for its size, with r²SCAN's changes of energy in a larger supercell of 168 atoms", "program": "VASP 6.6.1, with our DFT code for the band gap and the permittivities, and pydefect 0.10.1 for the correction", "known_error": "Only four levels of V to Ni in semiconductors were checked, which were 0.5 eV from measured ones on average and up to 1.2; those tests had no larger supercell, no relaxation in the hybrid and no 4d or 5d guest. This method failed a later check on impurities of many sorts, though it would have passed without the cases in Ge. It missed 6 of 24 measured levels, and we allowed at most a fifth. With each missed one put at a band edge, it was off by 19% of the gap on average, and a guess of mid-gap by 28%. That leaves out 82 more, which it hadn't settled or hadn't been run for. Of the 17 in hosts other than Ge it missed 3, and was off by 14%, against that guess's 25%."}, "notes": ["Charges from +6 to −4 were calculated, in a supercell of 84 atoms whose images lie 10.9 Å apart. There, at one mean-value k-point, away from Γ, VASP relaxed 63 defect structures with PBEsol, and then, with r²SCAN, the best at each charge that the defect held. A relaxation stops, often at its first step in the second functional, once it is predicted to gain under 4 meV more in the first or 8 meV in the second, and that gain is counted. One that runs out of steps may have up to 50 meV left. The size correction (after Kumagai and Oba) uses a static permittivity of 4.9 to 8.8 by axis.", "Where W has a partly filled d or f shell, its levels are less sure, since its starting structures and spins come from semilocal functionals, and a hybrid too can misplace such a shell.", "Each charge's spin was chosen at a k-point that splits degenerate levels, and in PBEsol unless another came close there, so a higher one may be the true one. Only its likeliest places were calculated, so a lower one may have been missed. Only the nearest neighbours are listed, so longer bonds may be left out.", "Spin–orbit coupling is left out, though it is strong in the 5d shell of W, so any level or spin that involves that shell is less sure.", "The remaining notes are on the crystal's structure and ground state.", "The gap in r²SCAN is typically 20 to 30% too narrow, by our tests."], "structure": {"cell": {"a": 5.469, "b": 13.925, "c": 4.85}, "sites": [["Si", "8b", 0.0971, 0.2023, 0], ["C", "4a", 0, 0, 0.0489], ["N", "8b", 0.0286, 0.0856, 0.0551], ["N", "8b", 0.1257, 0.2281, 0.6543]], "relaxed_in": "r²SCAN", "starting_structure": "a calculated one from the Materials Project"}, "values": {"host_band_gap_eV": 7.46, "stable_charges": [4, 3, 2, 1, 0, -1, -3], "transition_levels": [{"charges": "+4/+3", "above_valence_band_eV": 0.52, "below_conduction_band_eV": 6.94}, {"charges": "+3/+2", "above_valence_band_eV": 1.48, "below_conduction_band_eV": 5.98}, {"charges": "+2/+1", "above_valence_band_eV": 2.15, "below_conduction_band_eV": 5.31}, {"charges": "+1/0", "above_valence_band_eV": 3.08, "below_conduction_band_eV": 4.38}, {"charges": "0/-1", "above_valence_band_eV": 4.9, "below_conduction_band_eV": 2.57}, {"charges": "-1/-3", "above_valence_band_eV": 6.22, "below_conduction_band_eV": 1.25}], "capture_of_a_carrier": {"charge_before": 1, "captures": "electron", "zero_phonon_line_eV": 4.38, "relaxation_energy_eV": 1.2, "mean_phonon_energy_meV": 72, "huang_rhys_factor": 16.6, "classical_barrier_to_nonradiative_capture_eV": 2.12, "emission_peak_if_radiative_eV": 3.19, "emission_width_at_300_K_eV": 0.74}}, "ground_state": {"method": "r²SCAN", "program": "our DFT code", "energy_above_hull_meV_per_atom": 85, "magnetic_order": "none"}, "notes_on_the_results": {"notes": ["VASP then relaxed the perfect cell and eleven of the defect's structures in DD-RSH-CAM, on the same lattice. The perfect cell's atoms moved by up to 0.06 Å, which gained 0.23 eV, and the defect's structures were given the same moves beforehand. The valence-band top is the perfect cell's highest level, moved by r²SCAN's step from its k-point to the true top. The gap of 7.46 eV is DD-RSH-CAM's by our DFT code on r²SCAN's structure, plus the 0.02 eV by which relaxing widened it at the cell's k-point. DD-RSH-CAM's share of exact exchange falls from 100% at short range to 30% at long range, which is the inverse of the crystal's electronic permittivity, and is half way between at 0.4 Å.", "With r²SCAN, VASP also relaxed the states that are stable or nearly so in a larger supercell, of 168 atoms whose images lie 13.9 Å apart, and corrected them likewise. That changed their energies by +0.06 eV at +4, −0.10 eV at +3, −0.09 eV at +2, −0.06 eV at +1, −0.03 eV at 0, −0.05 eV at −1, −0.09 eV at −2 and −0.12 eV at −3. DD-RSH-CAM wasn't run in that cell, and its energies at those charges are given the same changes.", "As the Fermi level rises through the gap, the defect's charge goes from +4 to +3, then +2, then +1, then 0, then −1, then −3. (+4/+3) lies 0.52 eV above the valence-band top and 6.94 eV below the conduction-band bottom. (+3/+2) lies 1.48 eV above the valence-band top and 5.98 eV below the conduction-band bottom. (+2/+1) lies 2.15 eV above the valence-band top and 5.31 eV below the conduction-band bottom. (+1/0) lies 3.08 eV above the valence-band top and 4.38 eV below the conduction-band bottom. (0/−1) lies 4.90 eV above the valence-band top and 2.57 eV below the conduction-band bottom. (−1/−3) lies 6.22 eV above the valence-band top and 1.25 eV below the conduction-band bottom. It takes more than one electron at once (negative U), and there the charge −2 lies 0.38 eV higher.", "Counting from the valence-band top, the study from r²SCAN's energies, in HSE06's gap of 5.8 eV, has (+3/+2) at 0.35 eV; (+2/+1) at 1.09 eV; (+1/0) at 1.92 eV; (0/−1) at 4.06 eV; (−1/−3) at 5.02 eV. That puts (+3/+2) 5.42 eV, (+2/+1) 4.68 eV, (+1/0) 3.85 eV, (0/−1) 1.72 eV and (−1/−3) 0.75 eV below HSE06's conduction-band bottom.", "At a charge of +4, with two unpaired electrons and 90% of the atoms' spin on one W, it has 7 N at 2.07 to 2.40 Å, and 2 N atoms have moved 0.7 Å towards it. At a charge of +3, with one unpaired electron and 88% of the atoms' spin on one W, it has 5 N at 2.12 to 2.17 Å. At a charge of +2, it has 5 N at 1.98 to 2.23 Å and 1 C at 2.06 Å. At a charge of +1, with one unpaired electron and 81% of the atoms' spin on one W, it has 5 N at 1.99 to 2.41 Å and 2 C at 2.05 to 2.08 Å. At a charge of 0, it has 4 N at 2.01 to 2.42 Å and 3 C at 2.06 to 2.12 Å.", "At a charge of −2 it can rearrange, but the best such structure that was found misses being stable by 0.38 eV where it comes nearest: it has 4 C at 2.10 to 2.18 Å, 5 N at 2.20 to 2.36 Å and 1 Si at 2.88 Å, and 2 C atoms have moved 0.8 Å towards it.", "The defect's own relaxation in DD-RSH-CAM gained 0.71 eV at +6, 0.32 eV at +5, 0.20 eV at +4, 0.41 eV at +3, 0.48 eV at +2, 0.18 eV at +1, 0.22 eV at 0, 0.16 eV at −1, 0.18 eV at −2, 0.13 eV at −3 and 0.17 eV at −4.", "At a charge of +1 the defect can capture an electron from the conduction-band bottom, which frees 4.38 eV. The atoms then move, by 3.4 amu^½ Å in mass-weighted distance, and give 1.20 eV to phonons, so the emission peaks at 3.19 eV. Of that relaxation, 0.27 eV is the correction for the cell's size, mostly for the ions' polarisation beyond it. The motion and its forces are only those within the cell. By the forces that set off that motion, the phonons' mean energy is 72 meV, and so the Huang–Rhys factor is 17. That makes the band 0.69 eV wide at half its height in the cold, and 0.74 eV at 300 K. The two states' parabolas cross 2.1 eV up, which is the classical barrier to capture without light. Any error in DD-RSH-CAM's gap passes into these energies. Stiff modes rule the phonons' mean energy, so the Huang–Rhys factor is a lower bound. This isn't the light of a transition within W's own d or f shells, which wasn't calculated. This hybrid's light wasn't checked against measurement.", "In the study in r²SCAN, the last hole at a charge of +4 and +3 is bound hardly more deeply, if at all, than one that traps itself in the perfect crystal, which gains 0.30 eV with its self-interaction avoided. So it may belong or pass to the host, and those charges may not be stable. In the study in r²SCAN, the last electron at a charge of −3 is bound hardly more deeply, if at all, than one that traps itself in the perfect crystal, which gains 1.38 eV with its self-interaction avoided. So it may belong or pass to the host, and that charge may not be stable.", "The functionals r²SCAN, HSE06 and DD-RSH-CAM agree that this defect can turn positive (a donor level) or negative (an acceptor level), but not on its charges: in r²SCAN and HSE06 it is stable at a charge of +3, +2, +1, 0, −1 and −3; in DD-RSH-CAM at +4, +3, +2, +1, 0, −1 and −3. A level counts here however deep it is, and needn't dope the crystal. Further charges may be stable in r²SCAN. Of the levels that can be compared, (+3/+2) differs most: r²SCAN, HSE06 and DD-RSH-CAM put it 6%, 7% and 20% of the way up their gaps, and differ by 14% of the gap. These results aren't independent: each hybrid starts from r²SCAN's structures and spins and tries no other charge, and r²SCAN takes HSE06's band edges.", "Across a series of dopants between the atoms in this crystal, r²SCAN and HSE06 agree on the trend of the levels that both give as values. Among 5 dopants, 22 pairs of those levels have the same charges and lie at least 5% of the gap apart in some functional, and both put 22 of these pairs in the same order. That leaves out any level that one of them doesn't settle, on which they may agree less. DD-RSH-CAM has too few of those levels to be compared."]}, "run_times": {"this_property": ["Our DFT code, r²SCAN DFPT permittivity and Born charges with their ground state (14 atoms, 75 k-points, further k-points of its own for the field's response): 8 s on 16 vCPUs (AMD EPYC).", "Our DFT code, RPA@r²SCAN dielectric matrix at one q-point with its ground state (14 atoms, 6 k-points, 770 empty bands, 150 eV screening cutoff): 28 s on 16 vCPUs (AMD EPYC).", "Our DFT code, DD-RSH-CAM single point (14 atoms, 36 k-points): 24 s on 16 vCPUs (AMD EPYC).", "Our DFT code, DD-RSH-CAM's screened stand-in single point with band energies (14 atoms, 36 k-points, bands at 5 k-points): 42 s on 16 vCPUs (AMD EPYC).", "Our DFT code, r²SCAN single point (14 atoms, 75 k-points): 8 s on 4 vCPUs (AMD EPYC).", "Our DFT code, HSE06 single point with band energies (14 atoms, 36 k-points, bands at 5 k-points): 26 s on 16 vCPUs (AMD EPYC).", "Our DFT code, r²SCAN single point with band energies (14 atoms, 144 k-points, bands at 4 k-points): 12 s on 4 vCPUs (AMD EPYC).", "Our DFT code, r²SCAN DFPT Γ-point phonons, permittivity and Born charges with their ground state (14 atoms, 75 k-points, further k-points of its own for the field's response): 12 s on 16 vCPUs (AMD EPYC).", "pydefect, finite-size charge corrections, 84 runs: 1 to 4 s each on 4 vCPUs, summing to 3.5 min.", "Its runs, timed or not, include those on the perfect crystal, and the semilocal search for the defect's structures."]}}